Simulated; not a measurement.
{"formula": "AgMg2AlSe4", "space_group": "I-42m", "property": "point defect", "of": {"defect": "F on Se's site"}, "method": {"name": "HSE06 supercell at one k-point, with the atoms held where r²SCAN+rVV10 left them after a search in PBEsol, and corrected for its size", "program": "VASP 6.6.1, with our DFT code for the band gap and the permittivities, and pydefect 0.10.1 for the correction", "known_error": "Twenty donors' levels were 0.13 eV from measured ones on average, but the eight deeper than 0.1 eV were 0.3 off and the worst 1.2."}, "notes": ["Charges from +1 to −1 were calculated, in a supercell of 48 atoms whose images lie 11.0 Å apart. There, at one mean-value k-point, away from Γ, VASP relaxed 13 defect structures with PBEsol, and then, with r²SCAN+rVV10, the best at each charge that the defect held. A relaxation stops, often at its first step in the second functional, once it is predicted to gain under 4 meV more in the first or 8 meV in the second, and that gain is counted. One that runs out of steps may have up to 50 meV left. The size correction (after Kumagai and Oba) uses a static permittivity of 7.2 to 7.4 by axis.", "Only the nearest neighbours are listed, so longer bonds may be left out.", "The remaining notes are on the crystal's structure and ground state.", "r²SCAN+rVV10 puts Cu's and Ag's filled d levels too high, so such a compound's gap is typically 0.6 to 1.1 eV too narrow, and can close."], "caution": "Some of these results are doubtful; see the notes after them.", "structure": {"cell": {"a": 5.972, "c": 11.287}, "sites": [["Ag", "2a", 0, 0, 0], ["Mg", "4d", 0, 0.5, 0.25], ["Al", "2b", 0, 0, 0.5], ["Se", "8i", 0.2305, 0.2305, 0.3775]], "relaxed_in": "r²SCAN+rVV10", "starting_structure": "a calculated one from the Alexandria database"}, "values": {"host_band_gap_eV": 2.91, "stable_charges": [1, -1], "transition_levels": [{"charges": "+1/-1", "above_valence_band_eV": 2.14, "below_conduction_band_eV": 0.77}]}, "ground_state": {"method": "r²SCAN+rVV10", "program": "our DFT code", "energy_above_hull_meV_per_atom": 10, "magnetic_order": "none"}, "notes_on_the_results": {"notes": ["VASP then ran HSE06 on three of the defect's structures and on the perfect cell, with the atoms held. Those are the states that were stable in r²SCAN or might become so, and the hybrid hasn't tested any other charge. The valence-band top is the perfect cell's highest level, moved by r²SCAN's step from its k-point to the true top, and the gap of 2.9 eV is HSE06's by our DFT code.", "As the Fermi level rises through the gap, the defect's charge goes from +1 to −1. (+1/−1) lies 2.14 eV above the valence-band top and 0.77 eV below the conduction-band bottom. It takes more than one electron at once (negative U), and there the charge 0 lies 0.39 eV higher.", "Counting from the valence-band top, the study from r²SCAN+rVV10's energies, in the same gap, has (+1/−1) at 1.98 eV.", "At a charge of +1, it has 1 Al at 1.78 Å and 1 Mg at 1.99 Å, where Se had 1 Al at 2.39 Å, 2 Mg at 2.56 Å and 1 Ag at 2.66 Å (of which 1 Ag is now 3.85 Å away and 1 Mg is now 4.16 Å away), and lies 0.9 Å off the site, and one Mg atom has moved 1.0 Å away from the defect's site. At a charge of −1, it has 2 Mg at 1.88 Å, where Se had 1 Al at 2.39 Å, 2 Mg at 2.56 Å and 1 Ag at 2.66 Å (of which 1 Ag is now 3.15 Å away and 1 Al is now 3.40 Å away), and lies 1.7 Å off the site, and one Ag atom has moved 1.3 Å towards the defect's site.", "At a charge of −1 at least one starting structure didn't settle, or rearranged the whole cell, and is left out.", "HSE06 often makes so wide a gap too narrow, by a few tenths of an eV or, in the widest, by over 2 eV, so levels may lie further from one edge or both than is given, and one just inside the true gap may be missed."]}, "run_times": {"this_property": ["Our DFT code, r²SCAN single point, 2 runs (8 atoms): 6 s (75 k-points) and 15 s (200 k-points) on 4 vCPUs (Intel Xeon).", "Our DFT code, r²SCAN single point with band energies, 3 runs (8 atoms): from 6 s (75 k-points, bands at 10 k-points) to 13 s (75 k-points, bands at 50 k-points) on 4 vCPUs (Intel Xeon), summing to 28 s.", "Our DFT code, HSE06 single point with band energies (8 atoms, 75 k-points, bands at 1 k-point): 47 s on 16 vCPUs (AMD EPYC).", "Our DFT code, r²SCAN DFPT Γ-point phonons, permittivity and Born charges with their ground state (8 atoms, 75 k-points, further k-points of its own for the field's response): 67 s on 4 vCPUs (Intel Xeon 6975P-C).", "pydefect, finite-size charge corrections, 13 runs: 2 to 3 s each on 4 vCPUs (AMD EPYC), summing to 35 s.", "Its runs, timed or not, include those on the perfect crystal, and the semilocal search for the defect's structures."]}}